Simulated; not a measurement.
{"formula": "CaHfV2O8", "space_group": "I-4m2", "property": "band gap under pressure", "method": {"name": "r²SCAN, from cells of slightly less and more volume with the shape and atoms relaxed, at 0 K", "program": "dft", "known_error": "In our tests of r²SCAN on nine mostly stiff crystals without moments, the gap's dE/d ln V was on average 1.0 eV from the measured one and its dE/dP 7 meV per GPa, though a soft crystal's error per GPa can be many times that."}, "notes": ["The slopes leave out spin–orbit coupling, which can change them.", "The remaining notes are on the crystal's structure and ground state.", "In our tests on thirteen oxides of pentavalent V, the gap in r²SCAN was from 13% narrower than the measured one to 30% wider, and more often wider."], "caution": "Some of these results are doubtful; see the notes after them.", "structure": {"cell": {"a": 6.985, "c": 6.128}, "sites": [["Ca", "2a", 0, 0, 0], ["Hf", "2c", 0, 0.5, 0.25], ["V", "2b", 0, 0, 0.5], ["V", "2d", 0, 0.5, 0.75], ["O", "8i", 0.1978, 0, 0.6646], ["O", "8i", 0.3219, 0, 0.06]], "relaxed_in": "r²SCAN", "starting_structure": "a calculated one from the Alexandria database"}, "values": {"gap_slope_with_pressure_meV_per_GPa": 5.2, "gap_slope_with_log_volume_eV": -0.78, "least_direct_gap_slope_with_log_volume_eV": -0.77, "hydrostatic_bulk_modulus_GPa": 150}, "ground_state": {"method": "r²SCAN", "program": "dft", "energy_above_hull_meV_per_atom": 5, "band_gap_eV": 2.98, "band_gap_with_spin_orbit_eV": 2.98, "magnetic_order": "none"}, "notes_on_the_results": {"notes": ["With 2% less and more volume (steps of 0.02 in ln V), and the shape and atoms relaxed, the pressure changes by +3.16 and −2.84 GPa, which is a bulk modulus of 150 GPa. Each 1% of volume changes a by 0.40% and c by 0.21%.", "The r²SCAN gap changes by +16 meV when squeezed and by −15 meV when stretched, so dE/d ln V is −0.78 eV and dE/dP is 5.2 meV per GPa.", "The gap stays direct, so the least direct gap has nearly the same slope.", "A slope of under 1 eV in the volume is within the method's error, so even its sign is unsure."]}, "run_times": {"this_property": ["r²SCAN relaxation in a fixed cell, 5 runs (12 atoms, 256 k-points): from 9 s (2 steps) to 16 s (4 steps) on 16 vCPUs (AMD EPYC), summing to 59 s.", "r²SCAN single point with band energies, 3 runs (12 atoms, 4×4×4 k-mesh): from 13 s (bands at 38 k-points) to 17 s (bands at 39 k-points) on 4 vCPUs (AMD EPYC), summing to 47 s.", "Together these used 19 vCPU-minutes."]}}